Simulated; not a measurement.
{"property": "capture of carriers at a defect's level", "host": "zinc-blende GaAs", "formula": "GaAs", "space_group": "F-43m", "defect": "Cu on a site of Ga next to Ga on a site of As", "symbol": "Cu_Ga–Ga_As", "level": "(+1/0)", "method": "Every value is calculated by DFT, and not measured, in our plane-wave PAW DFT code. Each is under its method's name: the screened hybrid HSE06; DD-r²SCAN, which is r²SCAN with a share of 1/ε∞ = 0.086 of unscreened exact exchange; the middle-range hybrid HISS; or plain r²SCAN, whose gap is too narrow. The cell has 216 sites, on r²SCAN's lattice, with one mean-value k-point and smooth cutoffs centred on 360 eV (HSE06 and HISS) and 450 eV (DD-r²SCAN and r²SCAN). The defect's runs and the band edges take large frozen cores for As. Each charge's start came from a search of many sites, shapes and spins in r²SCAN and HSE06, on an earlier build. HSE06 relaxed those starts. To find two states that a downhill path joins, one charge's structure is then given the other charge and relaxed. Each method relaxed both states at those spins, and followed each along the line through the minima, with closed shells kept unpolarised. Lower electronic states were searched for at both minima's structures, and not at the other points. The points take a looser SCF tolerance than the default, which moved a test's energy by under 0.2 meV. Where the carrier leaves its orbital on the defect, the difference of the two curves is extended as a straight line. Levels have Kumagai and Oba's correction (Phys. Rev. B 89, 195205), and count from that method's own band edges. The ions beyond the cell are added, as a second vibration that a point charge displaces, to the relaxation energies, Huang–Rhys factors, light, barriers and cross-sections. Cross-sections follow Alkauskas, Yan and Van de Walle (Phys. Rev. B 90, 075202), on each method's anharmonic curves. All take HSE06's electron–phonon coupling with the bands within 26 meV of the edge, uncorrected for the cell's charge, and a point charge's Sommerfeld factor at HSE06's harmonic mean mass. That analysis is by our own code. There is no spin–orbit coupling, dispersion term, vibrational entropy or narrowing of the gap by vibrations.", "lab_check": {"result": "This kind missed most of the marks that were set before it was compared with measurements. Only its levels passed. The figures are HSE06's, mostly for Si, Ge and GaN, and no gate oxide or silicon nitride was checked.", "levels": "Passed in HSE06 and DD-r²SCAN, and missed in the other two. 55 of 57 were found, and missed by 0.13 eV on average (10% of the gap), and by up to 0.67. DD-r²SCAN's missed by 0.13, HISS's by 0.18 and r²SCAN's by 0.28. Differences within a host missed by 0.14 eV, which is 90% of their mean size, though those over 0.2 eV had the right sign in 93% of pairs. The only three in oxides (Ga₂O₃ and ZnO) were all about 0.4 eV too shallow (34 to 71% of their depth). HSE06's gaps of GaN and AlN are 8% too narrow, and the other hybrids' 5 to 16% too wide. Oxides' gaps may be further off.", "relaxation_energies": "Missed. 20 were too large by 0.17 eV on average (53% of the measured mean), as an offset and not a factor, and the other hybrids' were larger still. In GaN about 0.07 eV of that comes from how the measured ones are defined. Changes within a host were good to 28%, and those over 0.1 eV had the right sign in 96% of pairs. Ten phonon energies were 37% too low, largely as they leave out the ions beyond the cell.", "light": "Missed. All 16 energies were too low, by 0.45 eV on average (17%; DD-r²SCAN's missed by 12% and HISS's by 11%) and by up to 1.3 in ZnO, though changes over 0.2 eV within a host all had the right sign. Ten widths in GaN were within 11% on average, but their order was unreliable.", "cross_sections": "Missed badly. 30 of 44 got a value. The 16 that release under three times their relaxation energy were off by a median factor of 10, and by up to 10⁵. The other 14 were off by a median factor of about 6,000, and by up to 10¹⁰ or more, nearly all too low, as were all 7 at attractive centres.", "barriers": "Missed. The cross-sections' own had a value for only 11, which missed by 0.02 eV on average, or as much as their size. Of the 16 classical barriers on the curves, 8 were under 0.1 eV, and the rest were 0.12 to 2.3 eV. So a high barrier or a small cross-section here doesn't show that the real capture is slow."}, "known_error": "A random sample, of 69 levels of 25 defects, was repeated in HSE06 in a cell about twice as large, at one k-point. In gaps over 2 eV the levels moved by 0.3% of the gap on average, the relaxation energies by 1.5% of their mean and the barriers by 5% of theirs. In narrower gaps those were 1.3%, 7% and 27%, the last mostly in a few cases. Cross-sections typically moved under twofold, but at worst by over 10⁵ (in Ge). By the later, fuller set of those repeats, about one in nine distances between the minima, and one in seven Huang–Rhys factors, moved by 10% or more. Searching 26 crossings in all coordinates changed their barriers by about 20% of their mean, and lowered 5 by over 0.1 eV. In a small cell, VASP's HSE06 repeated 172 sums of the two relaxation energies to 0.3% of their mean in the wider gaps, and to 0.5% in the narrower. In one more it ended in another electronic state, and was 55% higher. A barrier that rests on an extended curve is rough. Searching 61 defects again, with three times the random moves, found a lower state at 7 of their 183 stable charges (4%).", "definitions": "Q is the mass-weighted distance along the straight line from the higher charge's minimum (x = 0) to the lower's (x = 1). A charge's relaxation energy is its energy at the other's structure above its own minimum. Its phonon energy is from the cell's curvature along Q about that minimum, and its Huang–Rhys factor counts the phonons in its relaxation. A barrier on the curves is the least classical energy at which the two states meet, with the carrier at its band's edge. Tunnelling or a crossing off the line can make a real activation energy far lower, and a repulsive centre's field adds to it. Marcus's is (released − λ)²/4λ, for the mean relaxation energy λ, where the two are within twofold. A capture is inverted if it releases more than the final charge's relaxation energy. Light's energies are vertical ones, between the level and that band's edge. They're given where they lie in the gap and both charges keep the carrier on the defect, and don't show that it glows. A width is at half height, for a Gaussian. It takes one vibration along the line for all those in the cell, and so is narrower than they would give wherever soft and stiff ones both take part. A cross-section is for direct capture by many phonons alone, into one final structure, and is the coefficient over √(3kT/m), with the density-of-states mass. It leaves out capture through excited or hydrogen-like states, other vibrations, Auger capture and light, so a real one can be far larger. The carrier is taken to be in its band, though many oxides trap holes by themselves. A host's atom between the sites, with an empty site beside it, has sometimes just swung aside by about 1 Å, with its bonds whole. A small v is a vacancy.", "notes_with_values_in_HSE06_unless_they_name_another_method": ["Some of these results are doubtful; see the notes after them."], "band_gap_eV": {"HSE06": 1.35, "DD-r²SCAN": 1.35, "HISS": 1.72, "r²SCAN": 0.96}, "level_above_valence_band_eV": {"HSE06": 0.14, "DD-r²SCAN": 0.12, "HISS": 0.24, "r²SCAN": -0.01}, "distance_between_the_minima_u½Å": {"HSE06": 3.46, "DD-r²SCAN": 6.76, "HISS": 3.48, "r²SCAN": 2.17}, "longest_move_of_an_atom_Å": {"HSE06": 0.29, "DD-r²SCAN": 0.59, "HISS": 0.3, "r²SCAN": 0.1}, "part_of_each_relaxation_energy_from_ions_beyond_the_cell_eV": 0.01, "states": [{"charge": 1, "net_spin_μB": 1, "structure_in_HSE06": "One Ga lies 0.93 Å from a 4-fold site of As, with 1 Cu at 2.38 Å, 2 Ga at 2.62 to 2.63 Å and 1 As at 2.98 Å. One Cu lies 0.49 Å from a 4-fold site of Ga, with 3 As at 2.32 to 2.36 Å and 1 Ga at 2.38 Å. Those two atoms are 2.38 Å apart.", "relaxation_is_a_rough_one_from_an_extended_curve_in": "r²SCAN", "relaxation_energy_eV": {"HSE06": 0.19, "DD-r²SCAN": 0.15, "HISS": 0.25, "r²SCAN": 0.11}, "phonon_energy_meV": {"HSE06": 12, "DD-r²SCAN": 8, "HISS": 14, "r²SCAN": 13}, "Huang_Rhys_factor": {"HSE06": 15.0, "DD-r²SCAN": 17.0, "HISS": 17.0, "r²SCAN": 7.7}}, {"charge": 0, "net_spin_μB": 0, "structure_in_HSE06": "One Ga lies 0.65 Å from a 4-fold site of As, with 1 Cu at 2.45 Å and 2 Ga at 2.46 to 2.48 Å. One Cu lies 0.40 Å from a 4-fold site of Ga, with 3 As at 2.33 to 2.34 Å and 1 Ga at 2.45 Å. Those two atoms are 2.45 Å apart.", "relaxation_energy_eV": {"HSE06": 0.28, "DD-r²SCAN": 0.26, "HISS": 0.35, "r²SCAN": 0.16}, "phonon_energy_meV": {"HSE06": 13, "DD-r²SCAN": 12, "HISS": 15, "r²SCAN": 17}, "Huang_Rhys_factor": {"HSE06": 20.0, "DD-r²SCAN": 20.0, "HISS": 22.0, "r²SCAN": 9.2}}], "electron_capture": {"reaction": "Cu_Ga–Ga_As(+1) + e⁻ → Cu_Ga–Ga_As(0)", "centre": "attractive", "energy_released_eV": {"HSE06": 1.21, "DD-r²SCAN": 1.23, "HISS": 1.47, "r²SCAN": 0.97}, "barrier_rests_on_an_extended_curve_in": "r²SCAN", "barrier_on_the_curves_eV": {"HSE06": 0.71, "DD-r²SCAN": 1.49, "HISS": 1.0, "r²SCAN": 0.55}, "Marcus's_barrier_eV": {"HSE06": 1.03, "DD-r²SCAN": 1.29, "HISS": 1.15, "r²SCAN": 1.26}, "emitted_light_eV": {"HSE06": 0.93, "DD-r²SCAN": 0.98, "HISS": 1.13, "r²SCAN": 0.81}, "its_width_at_0_K_eV": {"HSE06": 0.16, "DD-r²SCAN": 0.1, "HISS": 0.18, "r²SCAN": 0.13}, "doubts_on_the_cross_section": "In HSE06 the capture releases over three times its relaxation energy, where one vibration gives far too little, and other routes usually take over. The coupling along the line is very weak, as it is where symmetry forbids it, so other vibrations, or a band just past the edge, may carry the capture. An attractive centre often captures much faster through its hydrogen-like states.", "direct_multiphonon_cross_section_at_300_K_cm²": {"HSE06": "under 1e-24", "HISS": "under 1e-24"}, "in_HSE06": {"coupling_eV_per_u½Å": 0.0005, "coupling_taken_at": "Cu_Ga–Ga_As(0)", "Sommerfeld_factor_at_300_K": 3.2}}, "hole_capture": {"reaction": "Cu_Ga–Ga_As(0) + h⁺ → Cu_Ga–Ga_As(+1)", "centre": "neutral", "energy_released_eV": {"HSE06": 0.14, "DD-r²SCAN": 0.12, "HISS": 0.24, "r²SCAN": -0.01}, "barrier_on_the_curves_eV": {"HSE06": 0.0, "DD-r²SCAN": 0.01, "HISS": 0.0, "r²SCAN": 0.04}, "Marcus's_barrier_eV": {"HSE06": 0.01, "DD-r²SCAN": 0.01, "HISS": 0.0, "r²SCAN": 0.04}, "absorbed_light_that_frees_the_carrier_eV": {"HSE06": 0.42, "DD-r²SCAN": 0.37, "HISS": 0.59, "r²SCAN": 0.15}, "doubts_on_the_cross_section": "A value over 7.3e-14 cm² passes what s-wave scattering allows at 300 K, so it only shows that the capture is very fast.", "direct_multiphonon_cross_section_at_300_K_cm²": {"HSE06": 1.1e-13, "HISS": 1.4e-13}, "its_range_among_the_hybrids_in_decades": 0.1, "in_HSE06": {"coupling_eV_per_u½Å": 0.029, "coupling_taken_at": "Cu_Ga–Ga_As(+1)", "Sommerfeld_factor_at_300_K": 1.0, "coefficient_at_300_K_cm³_per_s": 1.7e-06, "cross_section_cm²": {"150 K": 1.9e-13, "450 K": 7.7e-14}, "its_activation_energy_near_300_K_eV": -0.02}}, "agreement_between_methods": {"the_level_lies": {"in the gap's lower half": "HSE06, DD-r²SCAN and HISS", "outside the gap": "r²SCAN"}, "the_lower_barrier_on_the_curves_is": {"the hole's": "HSE06, DD-r²SCAN, HISS and r²SCAN"}, "the_electron's_capture_is": {"inverted": "HSE06, DD-r²SCAN, HISS and r²SCAN"}, "the_hole's_capture_is": {"not inverted": "HSE06, DD-r²SCAN, HISS and r²SCAN"}, "range_of_λ_among_the_hybrids_as_percent_of_its_mean": 39}, "atoms_in_HSE06": {"orbital_that_takes_the_carrier": "By Löwdin's projections at x = 0.5 and one k-point, which can make like atoms differ, it has 16% on Ga1 (mostly p), 12% on Ga2 (mostly p) and 10% on Ga3 (mostly p), and 14% on the half of the atoms that is furthest from the defect.", "bonds_and_near_distances_that_change_most_Å_from_+1_to_0": ["As3–Ga1 2.981 → 3.249", "Ga2–Ga1 2.622 → 2.459", "Ga3–Ga1 2.631 → 2.485", "Ga1–Cu1 2.377 → 2.452", "Ga3–As5 2.454 → 2.493", "Ga3–As4 2.453 → 2.489"], "columns": "atom | place at x = 0, in Å from the defect's middle | move to x = 1, in Å | moments at x = 0 and 1, in μB | Bader charges likewise", "nearest_atoms": ["Ga1 | 0.93 -0.52 -0.52 | -0.03 -0.21 -0.19 | 0.20 0.00 | 0.29 0.24", "Cu1 | -0.93 0.52 0.52 | 0.06 -0.05 -0.05 | 0.02 0.00 | 0.07 0.07", "As1 | -2.02 1.64 -1.21 | 0.01 0.00 0.00 | 0.03 0.00 | -0.74 -0.74", "As2 | -2.01 -1.21 1.63 | 0.02 -0.01 -0.01 | 0.02 0.00 | -0.73 -0.73", "As3 | 0.88 1.59 1.58 | -0.01 -0.01 -0.01 | -0.01 0.00 | -0.75 -0.73", "Ga2 | 2.21 -2.63 0.39 | -0.11 0.03 -0.01 | 0.15 0.00 | 0.61 0.56", "Ga3 | 2.20 0.39 -2.64 | -0.14 -0.02 0.02 | 0.12 0.00 | 0.61 0.56", "As4 | 3.65 1.70 -1.16 | -0.03 -0.02 -0.03 | 0.04 0.00 | -0.80 -0.81", "As5 | 3.57 -1.15 -3.96 | -0.03 0.03 0.01 | 0.01 0.00 | -0.79 -0.80"]}, "curves_in_HSE06": {"columns": "x | Q in u½Å | the cell's energy in eV above its own minimum, of Cu_Ga–Ga_As(+1) | of Cu_Ga–Ga_As(0). Brackets mark a point that the curve leaves out, as one charge's electrons are changing their state there or before it, and a dash one that wasn't obtained.", "points": ["-3.09 | -10.69 | 2.683 | (4.297)", "-2.38 | -8.23 | 1.439 | 2.869", "-1.62 | -5.59 | 0.621 | 1.734", "-0.84 | -2.91 | 0.159 | 0.875", "0.00 | 0.00 | 0.000 | 0.262", "0.25 | 0.86 | 0.013 | 0.147", "0.50 | 1.73 | 0.048 | 0.065", "0.75 | 2.59 | 0.103 | 0.016", "1.00 | 3.46 | 0.170 | 0.000", "1.73 | 6.00 | (0.419) | 0.133", "2.57 | 8.90 | – | 0.567", "3.57 | 12.34 | – | 1.338", "4.61 | 15.93 | – | 2.420"]}, "host_crystal": {"primitive_cell_Å": ["2.8340 -2.8341 0.0000", "-2.8340 0.0000 -2.8340", "2.8340 2.8341 0.0000"], "supercell_matrix": [[3, 6, 3], [3, 0, 3], [3, 0, -3]], "nearest_image_Å": 17, "means_over_directions_in_r²SCAN": {"optical_permittivity": 11.67, "static_permittivity": 13.6, "mean_longitudinal_optical_phonon_meV": 36}, "masses_of_one_band_and_valley_in_HSE06": {"electron": {"density_of_states": 0.061, "harmonic_mean": 0.061}, "hole": {"density_of_states": 0.58, "harmonic_mean": 0.13}}}, "notes_on_the_results": {"notes_with_values_in_HSE06_unless_they_name_another_method": ["This Cu_Ga–Ga_As(+1) lies 0.38 eV above the lowest that was found at that charge, which is no longer the defect as it's named. The level between the two charges' lowest states is at 0.53 eV from the valence band's edge.", "Cu_Ga–Ga_As(+1) is never the lowest charge if another defect of the same atoms counts at +2 and the lowest form at +1 doesn't (a negative U), by at least 0.28 eV: +2 and 0 are equal at 0.42 eV from the valence band's edge.", "The search for starts, in HSE06 or r²SCAN, met a state a little under its own lowest Cu_Ga–Ga_As(+1), at this charge or another, in which the host had rearranged further or another defect had formed. That state wasn't taken as a start.", "In the search for starts Cu_Ga–Ga_As(0) had another spin within 0.1 eV, so its spin is undecided.", "In r²SCAN the search's lowest Cu_Ga–Ga_As(0) had a net spin of 2 μB, but that method's values here are at HSE06's spin.", "In DD-r²SCAN and r²SCAN an atom ended over 0.25 Å from its start, so the values are for another structure than HSE06's.", "In r²SCAN the level lies outside the gap, so one of the two charges would give up its carrier to a band.", "In this host bonds that should be equal can come out slightly unequal. "]}, "run_times": ["HSE06 relaxation and search for lower electronic states in our DFT code, 3 runs (216 atoms): 36 to 41 s each on one H100.", "HSE06 in our DFT code: both charges' relaxations, the points of both curves, and the searches for lower electronic states (216 atoms): 297 s on one H100.", "HSE06 relaxation of the perfect supercell, and band edges in the primitive cell, in our DFT code (216 atoms): 17 s on one H200.", "HSE06 electron–phonon couplings with the band edges in our DFT code (216 atoms): 254 s on one H100.", "DD-r²SCAN in our DFT code: both charges' relaxations, the points of both curves, and the searches for lower electronic states (216 atoms): 433 s on one H100.", "DD-r²SCAN relaxation of the perfect supercell, and band edges in the primitive cell, in our DFT code (216 atoms): 23 s on one H100.", "HISS in our DFT code: both charges' relaxations, the points of both curves, and the searches for lower electronic states (216 atoms): 390 s on one H100.", "HISS relaxation of the perfect supercell, and band edges in the primitive cell, in our DFT code (216 atoms): 28 s on one H200.", "r²SCAN in our DFT code: both charges' relaxations, the points of both curves, and the searches for lower electronic states (216 atoms): 3,470 s on 32 vCPUs (AMD EPYC 9755).", "r²SCAN relaxation of the perfect supercell, and band edges in the primitive cell, in our DFT code (216 atoms): 41 s on 32 vCPUs (AMD EPYC)."]}